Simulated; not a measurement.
{"formula": "LiTlPuBr6", "space_group": "P-31c", "property": "band gap", "method": {"name": "HSE06, without phonons or spin–orbit coupling", "program": "dft", "known_error": "We have no test on such magnets, and in our tests on four magnetic dioxides of actinides HSE06 missed the measured gap by 0.3 eV on average."}, "notes": ["The least direct gap is taken within one spin.", "HSE06's band edges were sought on its k-mesh, at points where the ground state's bands lie at or near their edges, and where its own levels pointed to a narrower gap. So a place that symmetry doesn't fix is usually taken from those bands, and is only rough.", "Spin–orbit coupling, which is left out, splits a partly filled f shell, and may change this gap markedly.", "Coordinates of k are in the reciprocal axes of the conventional cell.", "The remaining notes are on the crystal's structure and ground state.", "A partly filled 5f shell has several states in r²SCAN, and a calculation can end in one that is up to 0.1 eV per atom above the lowest, with another gap and another ranking of the magnetic orders.", "r²SCAN puts the filled 5f levels of plutonium too high and the empty ones too low, so the real gap may be much wider than r²SCAN's, as it was by 1.5 to 2 eV in our tests of three dioxides.", "r²SCAN+rVV10 can choose the wrong magnetic order, or give one to a crystal that really has none."], "caution": "Some of these results are doubtful; see the notes after them.", "structure": {"cell": {"a": 7.016, "c": 14.225}, "sites": [["Li", "2c", "1/3", "2/3", 0.25], ["Tl", "2b", 0, 0, 0], ["Pu", "2d", "2/3", "1/3", 0.25], ["Br", "12i", -0.0016, 0.3688, 0.6357]], "relaxed_in": "r²SCAN+rVV10", "starting_structure": "a calculated one from the Alexandria database"}, "values": {"band_gap_eV": 1.36, "gap_type": "between opposite spins", "valence_top_at": "Γ", "conduction_bottom_at": "near k = (0.34, 0.31, 0.39)", "least_direct_gap_eV": 1.57, "least_direct_gap_at": "Γ", "band_gap_with_spin_orbit_eV": null}, "ground_state": {"method": "r²SCAN+rVV10", "program": "dft", "energy_above_hull_meV_per_atom": 34, "band_gap_eV": 0.44, "band_gap_with_spin_orbit_eV": 0.57, "magnetic_order": "ferromagnetic", "kind_of_order_is_decided_in_this_method": false}, "notes_on_the_results": {"notes": ["The valence top is in the minority spin, and the conduction bottom in the other.", "HSE06's state is the lower of two that were found with the d or f orbitals filled differently, by 2 meV per atom.", "HSE06 with spin–orbit coupling isn't set up here for magnets. The change that the coupling makes in r²SCAN+rVV10 would leave a gap of 1.49 eV, but what it does to this partly filled shell there needn't hold in HSE06.", "The remaining notes are on the crystal's structure and ground state.", "The ground state's moments on plutonium are the spins alone, without the orbital moments that spin–orbit coupling brings. The real moments on plutonium, and their order, may be quite different, or they may vanish.", "The magnetic order is undecided, since the lowest states are too close to rank with confidence. The spins lie 7.0 Å or more apart and hardly couple, so they would be paramagnetic at all but the lowest temperatures.", "The gap depends on the order: in r²SCAN+rVV10 and on the same k-points, another state, with opposed spins and no net moment, has a gap that is 0.06 eV wider."]}, "run_times": {"this_property": ["HSE06 single point with band energies (18 atoms, 18 k-points, bands at 3 k-points, spin-polarised): 11 min on 16 vCPUs (Intel Xeon).", "HSE06 single point with band energies (18 atoms, 18 k-points, bands at 3 k-points, spin-polarised): 15 min on 32 vCPUs (Intel Xeon).", "PBEsol+U single point, 2 runs (18 atoms, 4 k-points, spin-polarised): 28 s to 2.6 min each on 4 vCPUs (Intel Xeon).", "PBEsol+U search for the lowest filling of the orbitals (18 atoms, 4 k-points, spin-polarised, light settings): 11 min on 4 vCPUs (Intel Xeon).", "Together these used 12 vCPU-hours."]}}